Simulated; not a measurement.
{"formula": "Ba2Cu2Sn", "space_group": "C2/c", "property": "Mössbauer parameters", "of": {"nucleus": "119Sn"}, "method": {"name": "r²SCAN", "program": "dft", "known_error": "In our tests its isomer shifts missed 27 measured ones by 0.12 mm/s on average, and its splittings were typically a quarter off, and too large for tin(II)."}, "notes": ["The parameters are for atoms at rest. Velocities are for the γ ray of 23.87 keV. The splitting has the sign of eQVzz, for the excited level's tabulated quadrupole moment Q of −132 mb (Stone, IAEA, INDC(NDS)-0833, 2021).", "The isomer shift is against CaSnO₃ or SnO₂, from the density at the nucleus by a straight line that is fitted to the measured shifts of 27 sites. How well it ranks similar crystals hasn't been tested.", "Spin–orbit coupling is left out, which can move the gradients at and beside Sn. In our tests it moved some heavy elements' by next to nothing, and Bi's in Bi₂Se₃ by over half."], "caution": "The crystal's structure or ground state is in some doubt; see the notes after the results.", "values": {"sites": {"Sn": {"isomer_shift_mm_per_s": 1.84, "quadrupole_splitting_mm_per_s": -0.68, "Vzz_1e21_V_per_m2": 8.03, "asymmetry": 0.31, "Vzz_axis": "towards a neighbouring Cu"}}}, "structure": {"cell": {"a": 10.571, "b": 6.198, "c": 8.84, "beta": 105.59}, "sites": [["Ba", "8f", 0.1462, 0.1468, 0.1469], ["Cu", "8f", 0.1469, 0.3611, 0.4897], ["Sn", "4e", 0, 0.6363, 0.25]], "relaxed_in": "r²SCAN", "starting_structure": "a guess, made by putting other elements into a known structure and scaling its cell"}, "ground_state": {"method": "r²SCAN", "program": "dft", "energy_above_hull_meV_per_atom": 169, "magnetic_order": "none"}, "notes_on_the_results": {"notes": ["By Löwdin's projections, Sn's valence shell holds 1.40 s and 3.23 p electrons, of which the p orbital along the axis of Vzz holds 1.05 electrons, and the two across it 1.09 each on average. These counts move charge from anions to cations, so they compare only between sites with like neighbours, and to about 0.03 electron. In our tests an imbalance of under 0.2 electron followed the gradient poorly. In a few test crystals an s electron was worth about +3.6 mm/s of shift, and a p electron −0.4.", "The remaining notes are on the crystal's structure and ground state.", "The ground state's bands, in r²SCAN, touch or overlap only slightly, and that functional can close a real gap."]}, "run_times": {"this_property": ["r²SCAN single point with electric field gradients, 2 runs (10 atoms): 21 s (672 k-points) and 43 s (1,568 k-points) on 16 vCPUs (AMD EPYC).", "r²SCAN single point (10 atoms, 320 k-points): 19 s on 16 vCPUs (AMD EPYC).", "Together these used 22 vCPU-minutes."]}}